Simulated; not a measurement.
{"formula": "CuSBr", "space_group": "P-3m1", "property": "Bader charges", "method": {"name": "r²SCAN+rVV10, with Bader's analysis of the density", "program": "our DFT code", "known_error": "In our tests on over 100 crystals, our DFT code's and VASP's mean charges of an element differed by 0.01 e in the median, and by about 0.3 e at most, in perchlorates, where our DFT code's match a calculation with all the electrons."}, "notes": ["A Bader charge is not an oxidation state: in a salt it's usually smaller, and in an alloy it also counts how the atoms share the space.", "Our own script averages the atoms' charges, and gives any maximum of the density on a bond between two like atoms of a non-metal or metalloid to those atoms.", "Electrons between the atoms, as in an electride, count as an atom's unless the density has a maximum there.", "The remaining notes are on the crystal's structure and ground state.", "r²SCAN binds monovalent Cu in halides too weakly against divalent Cu and the metal, by 0.3 to 0.5 eV for each Cu atom in our tests against measurement. So it makes the real CuCl, CuBr and CuI unstable, and halides with less Cu too stable."], "values": {"mean_charges_e": {"Cu": 0.72, "S": -0.28, "Br": -0.44}, "mean_basin_volumes_Å3": {"Cu": 11.1, "S": 19.8, "Br": 29.1}}, "structure": {"cell": {"a": 3.64, "c": 10.455}, "sites": [["Cu", "2d", "1/3", "2/3", 0.2084], ["S", "2c", 0, 0, 0.0956], ["Br", "2d", "1/3", "2/3", 0.6509]], "relaxed_in": "r²SCAN+rVV10", "starting_structure": "a calculated one from the Alexandria database"}, "ground_state": {"method": "r²SCAN+rVV10", "program": "our DFT code", "energy_above_hull_meV_per_atom": 12, "magnetic_order": "none"}, "notes_on_the_results": {"notes": ["The remaining notes are on the crystal's structure and ground state.", "The crystal's relaxation began in space group C2/m with 6 atoms in the primitive cell, and ended within 0.03 Å of the higher symmetry of space group P-3m1."]}, "run_times": {"this_property": ["Our DFT code, r²SCAN+rVV10 single point with Bader charges (6 atoms, 720 k-points): 4 s on 16 vCPUs (AMD EPYC)."]}}